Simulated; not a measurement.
{"formula": "Mg2ZnWN4", "space_group": "I-42m", "property": "Seebeck coefficient against doping and temperature", "of": {"carriers": "electrons"}, "method": {"name": "Boltzmann equation at a constant relaxation time, on HSE06's bands with spin–orbit coupling, as our own script fitted them to its levels and r²SCAN's", "program": "The DFT code and BoltzTraP2 26.3.1", "known_error": "In our only tests with gaps over 1 eV in r²SCAN, on three oxides and TiCoSb, whose gaps reach 2.2 eV, it fell short of all 14 measured coefficients, typically by a third."}, "notes": ["BoltzTraP2 interpolated the bands from 198 k-points that symmetry leaves distinct, and misses further points near the edges by about 1 meV.", "Each mass is that of one parabolic band with as many electrons and the same conductivity or Seebeck coefficient.", "The values without an axis are for grains of all orientations side by side.", "While one sign of carrier conducts, the coefficient depends on how the relaxation time changes with energy, and not on its length. The second set of values has scattering in proportion to the density of states, which in doped crystals missed measurements by more, nearly always falling short, and sometimes had the wrong sign.", "The highest power factor is sought among the dopings of 10¹⁷ to 10²¹ per cm³ that give the coefficient the carriers' own sign, and leave the Fermi level within 0.5 eV of the gap.", "Doping only moves the Fermi level in the static crystal's bands, which is crude at 10²¹ per cm³. Phonon drag and polarons are left out, and whether the crystal can be so doped or so heated isn't calculated.", "The remaining notes are on the crystal's structure and ground state.", "The gap in r²SCAN is typically 20 to 30% too narrow, by our tests."], "structure": {"cell": {"a": 4.647, "c": 9.357}, "sites": [["Mg", "4d", 0, 0.5, 0.25], ["Zn", "2a", 0, 0, 0], ["W", "2b", 0, 0, 0.5], ["N", "8i", 0.2319, 0.2319, 0.3842]], "relaxed_in": "r²SCAN", "starting_structure": "a calculated one from the Alexandria database"}, "values": {"net_doping_per_cm3": [1e+18, 1e+19, 1e+20, 1e+21], "seebeck_coefficient_microvolt_per_K": {"300 K": [-472, -275, -103, -23], "600 K": [-555, -358, -170, -46], "900 K": [-605, -407, -215, -67]}, "seebeck_coefficient_with_scattering_by_density_of_states_microvolt_per_K": {"300 K": [-432, -238, -75, -6], "600 K": [-513, -316, -133, -18], "900 K": [-560, -363, -173, -34]}, "seebeck_coefficient_by_axis_microvolt_per_K": {"a": {"300 K": [-471, -275, -102, -24], "600 K": [-554, -357, -169, -47], "900 K": [-604, -406, -214, -70]}, "c": {"300 K": [-480, -285, -115, -13], "600 K": [-571, -373, -184, -19], "900 K": [-615, -417, -221, -26]}}, "conductivity_over_relaxation_time_1e18_per_ohm_m_s": {"300 K": [0.05, 0.5, 5.0, 42], "600 K": [0.05, 0.49, 4.9, 42], "900 K": [0.048, 0.48, 4.8, 41]}, "conductivity_over_relaxation_time_by_axis_1e18_per_ohm_m_s": {"a": {"300 K": [0.071, 0.72, 7.1, 59], "600 K": [0.07, 0.7, 6.9, 59], "900 K": [0.068, 0.68, 6.7, 58]}, "c": {"300 K": [0.0071, 0.072, 0.79, 8.2], "600 K": [0.0078, 0.079, 0.83, 7.4], "900 K": [0.0082, 0.082, 0.83, 6.6]}}, "fermi_level_above_the_conduction_band_bottom_eV": {"300 K": [-0.08, -0.01, 0.09, 0.43], "600 K": [-0.21, -0.09, 0.06, 0.42], "900 K": [-0.36, -0.18, 0.03, 0.41]}, "conductivity_mass_in_electron_masses": {"300 K": [0.57, 0.56, 0.56, 0.67], "600 K": [0.57, 0.57, 0.58, 0.68], "900 K": [0.58, 0.59, 0.59, 0.69]}, "seebeck_mass_in_electron_masses": {"300 K": [0.84, 0.84, 0.8, 0.76], "600 K": [0.8, 0.8, 0.79, 0.77], "900 K": [0.79, 0.79, 0.78, 0.77]}, "highest_power_factor_over_relaxation_time_1e10_W_per_m_K2_s": {"300 K": 5.5, "600 K": 14, "900 K": 25}, "doping_at_that_power_factor_per_cm3": {"300 K": 6e+19, "600 K": 1e+20, "900 K": 3e+20}, "seebeck_coefficient_at_that_power_factor_microvolt_per_K": {"300 K": -137, "600 K": -142, "900 K": -146}, "gap_of_these_bands_eV": 3.21}, "ground_state": {"method": "r²SCAN", "program": "dft", "energy_above_hull_meV_per_atom": 32, "magnetic_order": "none"}, "notes_on_the_results": {"notes": ["The bands are r²SCAN's, corrected by a fit to HSE06's own levels at 48 k-points. Near the edges the fit misses a point that is left out of it by about 2 meV, on average.", "The bands have a gap of 3.21 eV, against a gap of 2.40 eV in r²SCAN with spin–orbit coupling.", "Within 0.3 eV of their bottom, the conduction bands have minima at the zone-boundary point k = (0, 0, 1) (one valley). Here k is in the reciprocal axes of the conventional cell. Valleys with a barrier of under 15 meV between them count as one."]}, "run_times": {"this_property": ["r²SCAN+SOC single point with band energies, 3 runs (8 atoms, 5×5×5 k-mesh): from 8 s (bands at 48 k-points) to 11 s (bands at 148 k-points) on 16 vCPUs (AMD EPYC), summing to 28 s.", "r²SCAN+SOC single point with band energies, 2 runs (8 atoms, 5×5×5 k-mesh): 14 s (bands at 4 k-points) and 16 s (bands at 12 k-points) on 4 vCPUs (Intel Xeon).", "Gaussian-process model of a hybrid's correction to the bands, 3 runs: 1 to 2 s each on 4 vCPUs (AMD EPYC), summing to 5 s.", "HSE06+SOC single point with band energies, 2 runs (8 atoms, 75 k-points, light settings): 56 s (bands at 20 k-points) and 58 s (bands at 16 k-points) on 16 vCPUs (AMD EPYC).", "BoltzTraP2, band interpolation and Boltzmann transport (8 atoms, 14 bands, 198 irreducible k-points): 9 s on 4 vCPUs (AMD EPYC).", "BoltzTraP2, band interpolation and search for valleys (8 atoms, 14 bands, 198 irreducible k-points): 4 s on 4 vCPUs (AMD EPYC).", "Together these used 41 vCPU-minutes."]}}